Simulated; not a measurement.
{"formula": "Li2SnTeO6", "space_group": "Pnn2", "property": "band gap", "method": {"name": "HSE06, without phonons or spin–orbit coupling, but for the values that name the coupling", "program": "dft"}, "notes": ["The change that spin–orbit coupling makes to the gap is from HSE06 made self-consistent with it."], "caution": "The crystal's structure or ground state is in some doubt; see the notes after the results.", "values": {"band_gap_eV": 4.21, "gap_type": "direct", "valence_top_at": "Γ", "conduction_bottom_at": "Γ", "least_direct_gap_eV": 4.21, "band_gap_with_spin_orbit_eV": 4.21, "least_direct_gap_with_spin_orbit_eV": 4.21}, "measured": ["Measured: band gap 4.0 eV."], "structure": {"cell": {"a": 4.915, "b": 5.208, "c": 8.541}, "sites": [["Li", "2a", 0, 0, 0], ["Li", "2b", 0, 0.5, 0.3814], ["Sn", "2a", 0, 0, 0.5929], ["Te", "2b", 0, 0.5, 0.7837], ["O", "4c", 0.208, 0.1886, 0.7765], ["O", "4c", 0.2069, 0.6615, 0.6152], ["O", "4c", 0.266, 0.1601, 0.4362]], "relaxed_in": "r²SCAN", "starting_structure": "a measured one from the Crystallography Open Database"}, "ground_state": {"method": "r²SCAN", "program": "dft", "energy_above_hull_meV_per_atom": 0, "band_gap_eV": 3.09, "band_gap_with_spin_orbit_eV": 3.09, "magnetic_order": "none"}, "notes_on_the_results": {"notes": ["The remaining notes are on the crystal's structure and ground state.", "The crystal's relaxation moved far from the starting structure."], "on_the_method": {"known_error": "In our tests on crystals other than halides to which it gave 4 to 6 eV, HSE06 missed 14 measured band gaps by 0.4 eV on average, nearly always too narrow, and 28 edges of absorption by as much, either way."}}, "run_times": {"this_property": ["HSE06 single point with band energies (20 atoms, 24 k-points, bands at 5 k-points): 23 s on 16 vCPUs (AMD EPYC).", "HSE06 single point (20 atoms, 18 k-points): 15 s on 16 vCPUs (AMD EPYC).", "HSE06+SOC single point (20 atoms, 18 k-points): 67 s on 16 vCPUs (AMD EPYC).", "Together these used 28 vCPU-minutes."]}}